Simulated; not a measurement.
{"formula": "La2O2(O2)", "space_group": "C2/m", "property": "lattice thermal conductivity", "of": {"temperature_K": 300}, "method": {"name": "the phonons' Boltzmann equation with three-phonon, four-phonon and isotope scattering, and wave-like tunnelling between branches, on forces from r²SCAN", "program": "The DFT code, phono3py 4.13 and FourPhonon 1.3, with our own scripts for the force constants", "known_error": "In our test of r²SCAN near 300 K on 44 crystals that are bonded in three dimensions, it lay typically 13% above single crystals' measured values and 50% above polycrystals', and one in ten was off by a factor of 2."}, "notes": ["The conductivity is a mean over directions, for the perfect lattice as it is at 0 K, whether or not that survives to this temperature.", "The force constants were fitted to the forces in 244 randomly displaced supercells, with Born charges found by perturbation theory with r²SCAN.", "The strongest bonds set the cubic forces' share, which says little of a loosely held atom.", "The carriers' medians are weighted by the heat that each mode carries, and that of the free path needn't be the product of the other two. These medians follow whichever modes still carry the heat, so more scattering can raise them.", "Branches are counted from the lowest at each wavevector.", "The phonons' mesh has 2,106 wavevectors, and a listed mode's share of the heat is that of all its equivalent wavevectors together. The modes nearest Γ also stand for the longer waves that the mesh misses, so their shares, and those of the lowest frequencies, depend on the mesh.", "Tunnelling between branches is in the conductivity, and is left out of the shares of the heat and of the medians. Tunnelling isn't calculated again for any figure in grains, with one isotope or without four-phonon scattering.", "The grains' walls are taken to scatter every phonon.", "Wavevectors q are in the reciprocal axes of the conventional cell.", "The remaining notes are on the crystal's structure and ground state.", "The gap in r²SCAN is typically 20 to 30% too narrow, by our tests."], "values": {"conductivity_W_per_m_K": 8.9, "conductivity_by_axis_W_per_m_K": {"a": 10, "b": 9.5, "c": 6.9}, "principal_conductivities_W_per_m_K": [6.7, 9.5, 10], "isotopically_pure_conductivity_W_per_m_K": 8.9, "conductivity_in_100_nm_grains_W_per_m_K": 5.8, "lattice_thermal_diffusivity_mm2_per_s": 4.0, "isochoric_heat_capacity_MJ_per_m3_K": 2.24, "heat_carriers": {"median_free_path_nm": 32, "median_speed_km_per_s": 2.8, "median_lifetime_ps": 12, "percent_of_heat_capacity_that_carries_half_the_heat": 1.7}, "frequency_below_which_heat_is_carried_cm-1": {"50%": 72, "90%": 155}, "percent_of_heat_by_frequency_cm-1": {"0 to 25": 10, "25 to 50": 25, "50 to 75": 18, "75 to 100": 17, "100 to 125": 12, "125 to 150": 8, "150 to 175": 3, "175 to 200": 2, "200 to 225": 1, "225 to 250": 1, "over 250": 4}, "percent_of_heat_by_branch": {"1": 25, "2": 27, "3": 25, "4": 8, "5": 7, "6": 2, "7 to 18": 6}, "modes_that_carry_the_most_heat": [{"branch": 2, "at": "q = (0, 1/13, 0)", "equivalent_wavevectors": 2, "frequency_cm-1": 20, "speed_km_per_s": 3.2, "lifetime_ps": 200, "percent_of_heat": 2.0}, {"branch": 3, "at": "q = (0, 1/13, 0)", "equivalent_wavevectors": 2, "frequency_cm-1": 35, "speed_km_per_s": 5.6, "lifetime_ps": 61, "percent_of_heat": 1.9}, {"branch": 3, "at": "q = (1/9, 0, 0)", "equivalent_wavevectors": 2, "frequency_cm-1": 32, "speed_km_per_s": 5.7, "lifetime_ps": 66, "percent_of_heat": 1.8}, {"branch": 1, "at": "q = (0, 0, 1/9)", "equivalent_wavevectors": 2, "frequency_cm-1": 16, "speed_km_per_s": 3.0, "lifetime_ps": 240, "percent_of_heat": 1.7}, {"branch": 3, "at": "q = (0, 1/13, 1/9)", "equivalent_wavevectors": 4, "frequency_cm-1": 47, "speed_km_per_s": 5.5, "lifetime_ps": 36, "percent_of_heat": 1.7}, {"branch": 3, "at": "q = (0, 0, 1/9)", "equivalent_wavevectors": 2, "frequency_cm-1": 31, "speed_km_per_s": 5.7, "lifetime_ps": 62, "percent_of_heat": 1.7}, {"branch": 3, "at": "q = (1/9, 1/13, 0)", "equivalent_wavevectors": 4, "frequency_cm-1": 49, "speed_km_per_s": 5.8, "lifetime_ps": 29, "percent_of_heat": 1.5}, {"branch": 2, "at": "q = (1/9, 1/13, −1/9)", "equivalent_wavevectors": 4, "frequency_cm-1": 28, "speed_km_per_s": 3.0, "lifetime_ps": 100, "percent_of_heat": 1.3}], "heat_capacity_weighted_anharmonic_linewidth_percent_of_frequency": 2.0, "cubic_forces_at_classical_thermal_displacements_percent_of_harmonic": 18, "four_phonon_percent_of_heat_carrying_phonons_scattering": 5, "tunnelling_percent_of_conductivity": 2}, "structure": {"cell": {"a": 6.811, "b": 4.126, "c": 6.684, "beta": 97.84}, "sites": [["La", "4i", 0.2009, 0, 0.2312], ["O", "4i", 0.1533, 0, 0.8614], ["O", "4i", 0.4271, 0, 0.5728]], "relaxed_in": "r²SCAN", "starting_structure": "a calculated one from the Open Quantum Materials Database"}, "ground_state": {"method": "r²SCAN", "program": "dft", "energy_above_hull_meV_per_atom": 0, "magnetic_order": "none"}, "notes_on_the_results": {"notes": ["The direction of the lowest principal value lies 13° from c.", "The conductivity would be 5% higher without four-phonon scattering, and unchanged in the relaxation-time approximation.", "Our own correction for the longest sound waves, which phono3py's mesh samples poorly, gives 10% of the conductivity.", "A separate calculation of its harmonic spectrum, by frozen waves, found no imaginary mode at its own wavevectors."]}, "run_times": {"this_property": ["Drawing of randomly displaced supercells: 1 s on 4 vCPUs (AMD EPYC).", "r²SCAN single point, 248 runs: from 5 s (18 atoms, 2×2×2 k-mesh) to 23 s (30 atoms, 15 k-points) on 4 vCPUs, summing to 44 min.", "r²SCAN DFPT permittivity and Born charges with their ground state (6 atoms, 108 k-points, 108-point k-mesh for the density and further k-points of its own for the field's response): 6 s on 16 vCPUs (AMD EPYC).", "phono3py and FourPhonon, phonon Boltzmann transport with three-phonon scattering and randomly sampled four-phonon processes, after a fit of force constants to given forces (6 atoms, 2,106 three-phonon q-points): 5.4 min on 16 vCPUs (AMD EPYC).", "Together these used 4.4 vCPU-hours."]}}